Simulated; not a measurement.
{"formula": "Sr2Pt4SnAs3", "space_group": "P-4m2", "property": "Mössbauer parameters", "of": {"nucleus": "119Sn"}, "method": {"name": "r²SCAN", "program": "dft", "known_error": "In our tests its isomer shifts missed 27 measured ones by 0.12 mm/s on average, and its splittings were typically a quarter off, and too large for tin(II)."}, "notes": ["The parameters are for atoms at rest. Velocities are for the γ ray of 23.87 keV. The splitting has the sign of eQVzz, for the excited level's tabulated quadrupole moment Q of −132 mb (Stone, IAEA, INDC(NDS)-0833, 2021).", "The isomer shift is against CaSnO₃ or SnO₂, from the density at the nucleus by a straight line that is fitted to the measured shifts of 27 sites. How well it ranks similar crystals hasn't been tested.", "Spin–orbit coupling is left out, which can move the gradients at and beside Pt and Sn. In our tests it moved some heavy elements' by next to nothing, and Bi's in Bi₂Se₃ by over half."], "structure": {"cell": {"a": 4.487, "c": 10.31}, "sites": [["Sr", "2g", 0, 0.5, 0.2399], ["Pt", "1a", 0, 0, 0], ["Pt", "1b", 0.5, 0.5, 0], ["Pt", "2g", 0, 0.5, 0.6365], ["Sn", "1c", 0.5, 0.5, 0.5], ["As", "1d", 0, 0, 0.5], ["As", "2g", 0, 0.5, 0.8768]], "relaxed_in": "r²SCAN", "starting_structure": "a calculated one from the Alexandria database"}, "values": {"sites": {"Sn": {"isomer_shift_mm_per_s": 1.91, "quadrupole_splitting_mm_per_s": 1.26, "Vzz_1e21_V_per_m2": -15.2, "asymmetry": 0, "Vzz_axis": "along c"}}}, "ground_state": {"method": "r²SCAN", "program": "dft", "energy_above_hull_meV_per_atom": 127, "magnetic_order": "none"}, "notes_on_the_results": {"notes": ["By Löwdin's projections, Sn's valence shell holds 1.41 s and 2.64 p electrons, of which the p orbital along the axis of Vzz holds 1.04 electrons, and the two across it 0.80 each on average. These counts move charge from anions to cations, so they compare only between sites with like neighbours, and to about 0.03 electron. In our tests such counts followed large changes of a gradient, but not always those of about 10%. In a few test crystals an s electron was worth about +3.6 mm/s of shift, and a p electron −0.4."]}, "run_times": {"this_property": ["r²SCAN single point with electric field gradients, 2 runs (10 atoms): 33 s (968 k-points) and 57 s (1,960 k-points) on 16 vCPUs (Intel Xeon).", "r²SCAN single point (10 atoms, 432 k-points): 29 s on 4 vCPUs (AMD EPYC).", "Together these used 26 vCPU-minutes."]}}